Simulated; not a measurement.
{"material": "HfO2 with Y on 12.5% of the cation sites and compensating vacancies on 3.12% of the O sites, with the dopants filling adjacent cation planes in turn, normal to the polar phase's b axis, stress-free", "series": ["HfO2 with 4 Y on cation sites and 2 anion vacancies, in a cell of 32 formula units, stress-free: the dopants' arrangement changes", "HfO2 with 4 X on cation sites and 2 anion vacancies, in a cell of 32 formula units, with the dopants filling adjacent cation planes in turn, normal to the polar phase's b axis, stress-free: the element X changes", "HfO2 with 2n Y on cation sites and n anion vacancies, in a cell of 32 formula units, with the dopants filling adjacent cation planes in turn, normal to the polar phase's b axis, stress-free: the number n changes"], "method": "Plane-wave PAW DFT in our DFT code, with static nuclei, in a neutral periodic cell of 32 formula units, Hf28Y4O62. Structures were searched with the learned potential PET-MAD, which also proposed the steps, and relaxed on r²SCAN+rVV10's forces at the k-point (¼, ¼, ¼). Values in r²SCAN, PBEsol and LDA are each relaxed again in that functional, on its own lattice, and HSE06's are single points on the r²SCAN+rVV10 structures. Energies, gaps and charges are taken on four k-points that include Γ, after a search for lower electronic states, which also tries spin in the main method, and in the others if the gap is narrow. A gap is between the last filled and the first empty level there, a defect's included. The smooth cutoff is centred at 570 eV, or 510 eV in HSE06. The cell's edges are free and its angles held, but for the monoclinic phase's own. The polar phase's long axis is a, its polar and spacer layers alternate along b, and its polar axis is c. Space groups are those of the pure oxides. Each phase was tested for a plateau by relaxing its atoms further, towards 0.001 eV/Å, and then its cell if they moved, and any fall of over 0.5 meV per formula unit was kept. Coordinations are Hoppe's effective ones, with their weighted bond lengths. PET-MAD tried each compensating vacancy or guest anion on each site in turn, separately in each stress-free phase. With several such vacancies that reaches only a few of their arrangements, so a phase's lowest one may lie several to tens of meV per formula unit under the one that is given. The search for the tetragonal phase leans against forms in which Hf and Zr lose their eighth bond, and of two searches for a sevenfold phase, one that keeps it whole is preferred to one that half collapses. Two cells' levels are lined up by the mean electrostatic potential at their O atoms. There is no vibrational, surface or interface energy.", "known_errors": ["The checks against measurements give mean differences, for r²SCAN+rVV10 unless another method is named. Our marks were set beforehand. A value's is in brackets, and changes between compositions or stresses have to be within 50% of their size, with 80% going the right way.", "The polar phase's lattice constants, against measured ones of HfO2 with Ce, Y or Zr and of ZrO2: 0.6% off on 16 values (mark 1%). This met our marks.", "The HSE06 gap, against a film of Hf0.5Zr0.5O2: 6% too high on 1 value (mark 10%). This met our marks.", "The tetragonal phase's energy over the monoclinic's at 0 K, against the heats of that change in hot HfO2 and ZrO2: 28% too high on 2 values (mark 30%); the change is 98% off. This missed our marks.", "Whether the dopants with which one lab found a high remanent polarisation (Y, La, Sr, Ba, Nd, Sm and Er) favour polar over monoclinic HfO2, at 6.25%, more than those with a low one (Al, Ga, In, Mg, Co and Ni): 42 of 42 pairs go the right way. This met our marks. The order within either group wasn't tested.", "Which way HfO2's phases move with more Y, Sr, Ba, Mg or Ce, against experiment: 5 of 6 go the right way. This met our marks. The wrong one is Mg's.", "Other dopants weren't checked, nor the effects of vacancies or strain.", "VASP's r²SCAN+rVV10 differs by 6% on 23 energies (of 36 meV per formula unit on average).", "In undoped crystals, on 33 energies (of 47 meV per formula unit on average), the differences from the RPA are 6% for r²SCAN+rVV10, 33% for r²SCAN, 13% for PBEsol, 35% for LDA and 50% for HSE06.", "A doped cell's stress-free phases are searched twice, the second time harder. So a lower form may remain.", "Another quasi-random arrangement of the dopants changed 84 energies between phases by 24% on average, and 28 meV per formula unit at most."], "doubts": ["Some of these results are doubtful; see the notes after them."], "energy_over_the_polar_phase_meV_per_formula_unit": {"monoclinic (P2₁/c)": {"r²SCAN+rVV10": -10.5, "r²SCAN": -26.9, "PBEsol": -27.8, "LDA": -14.6, "HSE06": -36.8, "methods_agree_on_the_sign": "yes"}, "antipolar orthorhombic (Pbca)": {"r²SCAN+rVV10": 0.8, "r²SCAN": 1.3, "PBEsol": 0.9, "LDA": 2.1, "HSE06": 1.3, "methods_agree_on_the_sign": "too close to tell"}, "tetragonal (P4₂/nmc)": {"r²SCAN+rVV10": -0.8, "r²SCAN": 2.3, "PBEsol": -3.5, "LDA": -11.4, "HSE06": -3.4, "methods_agree_on_the_sign": "no"}}, "lowest_of_these": {"r²SCAN+rVV10": "monoclinic", "r²SCAN": "monoclinic", "PBEsol": "monoclinic", "LDA": "monoclinic", "HSE06": "monoclinic"}, "changes": {"from": "HfO2 with Y on 12.5% of the cation sites and compensating vacancies on 3.12% of the O sites, stress-free", "the polar phase's own energy, in meV per formula unit": {"r²SCAN+rVV10": -1.3, "r²SCAN": 0.5, "PBEsol": -0.3, "LDA": -1.8, "HSE06": 1.7, "methods_agree_on_the_sign": "too close to tell"}, "the monoclinic (P2₁/c) phase's energy over the polar phase's, in meV per formula unit": {"r²SCAN+rVV10": 9.2, "r²SCAN": 8.3, "PBEsol": 5.9, "LDA": 6.6, "HSE06": 6.8, "methods_agree_on_the_sign": "yes"}, "the antipolar orthorhombic (Pbca) phase's energy over the polar phase's, in meV per formula unit": {"r²SCAN+rVV10": 5.8, "r²SCAN": 4.4, "PBEsol": 3.9, "LDA": 5.1, "HSE06": 2.8, "methods_agree_on_the_sign": "yes"}, "the tetragonal (P4₂/nmc) phase's energy over the polar phase's, in meV per formula unit": {"r²SCAN+rVV10": 9.1, "r²SCAN": 6.0, "PBEsol": 5.8, "LDA": 10.3, "HSE06": 4.1, "methods_agree_on_the_sign": "yes", "note": "In the other case the tetragonal cell has lost many of its eighth bonds."}, "the polar phase's gap, in eV": {"r²SCAN+rVV10": -0.03, "r²SCAN": -0.02, "PBEsol": -0.01, "LDA": -0.02, "HSE06": -0.02, "methods_agree_on_the_sign": "too close to tell"}, "the polar phase's last filled and first empty levels, in eV": {"HSE06": [0.0, -0.03]}}, "phases": {"polar orthorhombic (Pca2₁)": {"search": "PET-MAD relaxed 267 starts, of which 226 kept this phase, and r²SCAN+rVV10 refined 14.", "r²SCAN+rVV10": {"a_b_c_A": [5.232, 5.068, 5.089], "volume_per_cation_site_A3": 33.73, "by_element": {"Y": {"coordination": 6.5, "bond_A": 2.269, "bader_charge_e": 2.24}, "Hf": {"coordination": 6.6, "bond_A": 2.127, "bader_charge_e": 2.72}, "O": {"coordination": 3.4, "bond_A": 2.138, "bader_charge_e": -1.37}}, "mean_anion_shifts_from_fluorite_A": {"tetragonal_along_a": 0.309, "polar_along_c": 0.243, "antipolar_along_c": 0.242}, "rms_shift_from_the_pure_phase_A": 0.19}, "r²SCAN": {"a_b_c_A": [5.249, 5.08, 5.105]}, "PBEsol": {"a_b_c_A": [5.227, 5.066, 5.087]}, "LDA": {"a_b_c_A": [5.179, 5.026, 5.042]}, "gap_eV": {"r²SCAN+rVV10": 4.24, "r²SCAN": 4.31, "PBEsol": 3.82, "LDA": 3.8, "HSE06": 5.39}, "lowest_sites_found": [{"what": "anion vacancy", "bonded_sites": ["Hf", "Y", "Y"], "nearest_dopant_A": 2.1, "nearest_vacancy_A": 3.0}, {"what": "anion vacancy", "bonded_sites": ["Hf", "Hf", "Y"], "nearest_dopant_A": 2.0, "nearest_vacancy_A": 3.0}]}, "monoclinic (P2₁/c)": {"search": "PET-MAD relaxed 171 starts, of which 171 kept this phase, and r²SCAN+rVV10 refined 18.", "r²SCAN+rVV10": {"a_b_c_A": [5.277, 5.144, 5.204], "angles_deg": [90.0, 90.0, 98.8], "volume_per_cation_site_A3": 34.9, "by_element": {"Y": {"coordination": 6.1, "bond_A": 2.233, "bader_charge_e": 2.22}, "Hf": {"coordination": 6.6, "bond_A": 2.124, "bader_charge_e": 2.72}, "O": {"coordination": 3.4, "bond_A": 2.134, "bader_charge_e": -1.37}}}, "r²SCAN": {"a_b_c_A": [5.307, 5.166, 5.207], "angles_deg": [90.0, 90.0, 99.0]}, "PBEsol": {"a_b_c_A": [5.285, 5.15, 5.198], "angles_deg": [90.0, 90.0, 99.2]}, "LDA": {"a_b_c_A": [5.231, 5.103, 5.16], "angles_deg": [90.0, 90.0, 99.2]}, "gap_eV": {"r²SCAN+rVV10": 3.99, "r²SCAN": 4.06, "PBEsol": 3.61, "LDA": 3.56, "HSE06": 5.15}, "last_filled_and_first_empty_levels'_shifts_from_the_polar_phase_eV": {"HSE06": [0.02, -0.22]}, "lowest_sites_found": [{"what": "anion vacancy", "bonded_sites": ["Hf", "Y", "Y"], "nearest_dopant_A": 2.0, "nearest_vacancy_A": 4.0}, {"what": "anion vacancy", "bonded_sites": ["Hf", "Hf", "Y"], "nearest_dopant_A": 2.1, "nearest_vacancy_A": 4.0}]}, "antipolar orthorhombic (Pbca)": {"search": "PET-MAD relaxed 171 starts, of which 168 kept this phase, and r²SCAN+rVV10 refined 18.", "r²SCAN+rVV10": {"a_b_c_A": [5.222, 5.061, 5.104], "volume_per_cation_site_A3": 33.73, "by_element": {"Y": {"coordination": 6.4, "bond_A": 2.262, "bader_charge_e": 2.24}, "Hf": {"coordination": 6.6, "bond_A": 2.129, "bader_charge_e": 2.72}, "O": {"coordination": 3.4, "bond_A": 2.138, "bader_charge_e": -1.37}}}, "r²SCAN": {"a_b_c_A": [5.234, 5.075, 5.119]}, "PBEsol": {"a_b_c_A": [5.22, 5.058, 5.101]}, "LDA": {"a_b_c_A": [5.175, 5.016, 5.057]}, "gap_eV": {"r²SCAN+rVV10": 4.46, "r²SCAN": 4.53, "PBEsol": 3.97, "LDA": 3.96, "HSE06": 5.57}, "last_filled_and_first_empty_levels'_shifts_from_the_polar_phase_eV": {"HSE06": [-0.05, 0.14]}, "lowest_sites_found": [{"what": "anion vacancy", "bonded_sites": ["Hf", "Hf", "Y"], "nearest_dopant_A": 2.1, "nearest_vacancy_A": 3.0}, {"what": "anion vacancy", "bonded_sites": ["Hf", "Hf", "Y"], "nearest_dopant_A": 2.0, "nearest_vacancy_A": 3.0}]}, "tetragonal (P4₂/nmc)": {"search": "PET-MAD relaxed 179 starts, of which 176 kept this phase, and r²SCAN+rVV10 refined 18.", "r²SCAN+rVV10": {"a_b_c_A": [5.135, 5.105, 5.111], "volume_per_cation_site_A3": 33.49, "by_element": {"Y": {"coordination": 7.4, "bond_A": 2.296, "bader_charge_e": 2.25}, "Hf": {"coordination": 6.7, "bond_A": 2.138, "bader_charge_e": 2.73}, "O": {"coordination": 3.5, "bond_A": 2.154, "bader_charge_e": -1.38}}, "rms_shift_from_the_pure_phase_A": 0.34, "share_of_Hf_and_Zr_with_eight_bonds_of_those_that_vacancies_allow": 0.43}, "r²SCAN": {"a_b_c_A": [5.152, 5.117, 5.123]}, "PBEsol": {"a_b_c_A": [5.13, 5.101, 5.108]}, "LDA": {"a_b_c_A": [5.08, 5.058, 5.065]}, "gap_eV": {"r²SCAN+rVV10": 4.79, "r²SCAN": 4.81, "PBEsol": 4.23, "LDA": 4.21, "HSE06": 5.97}, "last_filled_and_first_empty_levels'_shifts_from_the_polar_phase_eV": {"HSE06": [-0.1, 0.48]}, "lowest_sites_found": [{"what": "anion vacancy", "bonded_sites": ["Hf", "Hf", "Hf", "Hf"], "nearest_dopant_A": 4.0, "nearest_vacancy_A": 5.7}, {"what": "anion vacancy", "bonded_sites": ["Hf", "Hf", "Y", "Y"], "nearest_dopant_A": 2.1, "nearest_vacancy_A": 5.7}]}, "non-polar orthorhombic (Pbcn)": {"search": "PET-MAD relaxed 315 starts, of which 176 kept this phase, and r²SCAN+rVV10 refined 18.", "not_found": "In r²SCAN+rVV10 it relaxed to a structure nearer to the cubic phase. It ended 0.40 Å rms from the pure cubic phase, with 8 atoms over 0.7 Å from its sites, and 29% of the way to the antipolar phase. That end lies at +14.8 meV per formula unit from the polar phase."}}, "r²SCAN+rVV10_structure_of_the_polar_phase": {"cell_A": [[10.463, 0.0, 0.0], [0.0, 10.136, 0.0], [0.0, 0.0, 10.179]], "fractional_positions": {"Y": "0.0044 0.0047 0.0056; 0.0070 0.0131 0.4893; 0.2484 0.0104 0.7602; 0.7513 0.0002 0.7525", "Hf": "0.9834 0.2477 0.2493; 0.9894 0.2412 0.7526; 0.0174 0.5047 0.0001; 0.0197 0.5097 0.5007; 0.9894 0.7332 0.2362; 0.9762 0.7165 0.7486; 0.2344 0.0141 0.2568; 0.2642 0.2427 0.0023; 0.2642 0.2392 0.5045; 0.2362 0.5103 0.2511; 0.2365 0.5060 0.7507; 0.2677 0.7445 0.9955; 0.2708 0.7434 0.4983; 0.5161 0.0151 0.0013; 0.5228 0.0121 0.4983; 0.4825 0.2441 0.2509; 0.4893 0.2402 0.7516; 0.5139 0.5102 0.0021; 0.5131 0.5056 0.4974; 0.4827 0.7470 0.2482; 0.4822 0.7397 0.7461; 0.7345 0.0162 0.2411; 0.7662 0.2467 0.9985; 0.7653 0.2446 0.5045; 0.7321 0.5129 0.2515; 0.7291 0.5005 0.7509; 0.7612 0.7425 0.9957; 0.7483 0.7409 0.5075", "O": "0.1344 0.1443 0.1297; 0.1233 0.1614 0.3723; 0.1310 0.1368 0.6255; 0.1230 0.1554 0.8788; 0.0689 0.4161 0.1806; 0.1871 0.4168 0.4352; 0.0675 0.4154 0.6779; 0.1862 0.4135 0.9325; 0.1331 0.6507 0.1226; 0.1124 0.6478 0.3735; 0.1311 0.6536 0.6247; 0.1126 0.6371 0.8732; 0.0582 0.9161 0.2258; 0.1877 0.9096 0.4428; 0.1621 0.8883 0.9206; 0.3819 0.1094 0.1305; 0.3677 0.1065 0.3790; 0.3960 0.1081 0.6235; 0.3759 0.1162 0.8844; 0.3176 0.3453 0.1819; 0.4321 0.3400 0.4297; 0.3143 0.3357 0.6848; 0.4330 0.3474 0.9306; 0.3825 0.6099 0.1246; 0.3668 0.6083 0.3729; 0.3828 0.5982 0.6243; 0.3661 0.6093 0.8737; 0.3143 0.8468 0.1726; 0.4377 0.8440 0.4234; 0.3236 0.8320 0.6705; 0.4237 0.8530 0.9154; 0.6293 0.1526 0.1239; 0.6163 0.1438 0.3721; 0.6339 0.1451 0.6208; 0.6191 0.1470 0.8766; 0.5668 0.4163 0.1837; 0.6851 0.4156 0.4296; 0.5655 0.4069 0.6765; 0.6805 0.4139 0.9306; 0.6342 0.6506 0.1279; 0.6111 0.6463 0.3769; 0.6307 0.6363 0.6277; 0.6136 0.6468 0.8765; 0.5673 0.9147 0.1820; 0.7049 0.9097 0.4158; 0.5917 0.8832 0.6525; 0.6706 0.9069 0.9403; 0.8746 0.1211 0.1296; 0.8612 0.1197 0.3699; 0.8876 0.1219 0.6244; 0.8701 0.1227 0.8775; 0.8183 0.3537 0.1756; 0.9303 0.3552 0.4228; 0.8174 0.3432 0.6806; 0.9324 0.3481 0.9277; 0.8820 0.6082 0.1190; 0.8645 0.6446 0.3731; 0.8717 0.5976 0.6230; 0.8650 0.6027 0.8720; 0.8320 0.8534 0.1563; 0.8961 0.8486 0.6054; 0.9004 0.8495 0.8743"}}, "notes_on_the_results": {"doubts": ["The cell that is listed as tetragonal is so only on average. It has distorted with the cell's own period, and only 43% of the Hf and Zr that could have eight bonds keep them. An undistorted tetragonal phase would lie higher."]}, "run_times": ["one phase's search with PET-MAD, and its r²SCAN+rVV10 relaxations in our DFT code, 10 runs (94 atoms): 755 to 8,366 s each on 8 vCPUs (AMD EPYC 9755, Intel Xeon).", "tighter r²SCAN+rVV10 relaxations of the phases in our DFT code, 4 runs (94 atoms): 64 to 113 s each on 8 vCPUs (AMD EPYC 9755).", "r²SCAN+rVV10 single points in our DFT code, with a search for lower electronic states and Bader charges (94 atoms): 2,039 s on 8 vCPUs (AMD EPYC 9755).", "the phases, bands and saddle relaxed again in r²SCAN, in our DFT code, with steps from PET-MAD (94 atoms): 1,552 s on 8 vCPUs (AMD EPYC 9755).", "tighter r²SCAN relaxations of the phases in our DFT code (94 atoms): 226 s on 8 vCPUs (AMD EPYC 9755).", "r²SCAN single points in our DFT code, with a search for lower electronic states (94 atoms): 813 s on 8 vCPUs (AMD EPYC 9755).", "the phases, bands and saddle relaxed again in PBEsol, in our DFT code, with steps from PET-MAD (94 atoms): 1,521 s on 8 vCPUs (AMD EPYC 9755).", "tighter PBEsol relaxations of the phases in our DFT code (94 atoms): 256 s on 8 vCPUs (Intel Xeon Platinum 8488C).", "PBEsol single points in our DFT code, with a search for lower electronic states (94 atoms): 175 s on 8 vCPUs (AMD EPYC 9755).", "the phases, bands and saddle relaxed again in LDA, in our DFT code, with steps from PET-MAD (94 atoms): 1,961 s on 8 vCPUs (AMD EPYC 9755).", "tighter LDA relaxations of the phases in our DFT code (94 atoms): 202 s on 8 vCPUs (AMD EPYC 9755).", "LDA single points in our DFT code, with a search for lower electronic states (94 atoms): 168 s on 8 vCPUs (AMD EPYC 9755).", "HSE06 single points in our DFT code, with a search for lower electronic states (94 atoms): 70 s on one H100."]}